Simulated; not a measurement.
{"series": "A surface atom desorbs with its end groups (the surface: bare InP(110); the earlier steps: 3 × X₂ on one In; what leaves with it: X₃; the atom: In)", "what_changes": "the halogen X", "about": "These values are gathered from the members' own records, and the series may have further members that aren't given here. A pair of members is compared in the methods that have both. The methods disagree on it if two put it in opposite orders, each by more than any stated margin, and it's otherwise too close to tell if one is within that margin. Signs are counted likewise. A percentage is null where the mean size is within the margin. Agreement between methods doesn't show that they're right.", "quantities": [{"quantity": "the largest rise on the whole way from the reactants to the products, any desorption included, in eV", "methods_and_checks": ["Plane-wave PAW DFT on slabs in the DFT code, with no zero-point terms. A learned potential proposed the structures, r²SCAN+rVV10 converged them, and any other method is a single point on those. This sort of step hasn't been checked against measurements. Where 17 saddles from the same search were set against experiments, mostly for small molecules on silicon and metals, r²SCAN+rVV10's energy from the gas was off by 0.38 eV on average (70% of their mean size), and too low in 16. RPBE has no dispersion term, so can put a state that dispersion binds, as it does a large adsorbed molecule, far too high. The methods' agreement is therefore also counted without it."], "agreement": {"margin": 0.03, "all methods but RPBE": {"on_each_pair's_order": {"agree": 2, "disagree": 0, "too_close_to_tell": 1}}, "all methods": {"on_each_pair's_order": {"agree": 2, "disagree": 0, "too_close_to_tell": 1}}, "HSE06-D3(BJ) against r²SCAN+rVV10": {"on_each_pair's_order": {"agree": 2, "disagree": 0, "too_close_to_tell": 1}, "mean_difference": 0.117, "mean_absolute_difference_as_percent_of_the_mean_size": 8.3}, "rev-vdW-DF2 against r²SCAN+rVV10": {"on_each_pair's_order": {"agree": 3, "disagree": 0}, "mean_difference": -0.353, "mean_absolute_difference_as_percent_of_the_mean_size": 16.0}, "ωB97M-V against r²SCAN+rVV10": {"on_each_pair's_order": {"agree": 3, "disagree": 0}, "mean_difference": -0.0633, "mean_absolute_difference_as_percent_of_the_mean_size": 4.1}, "RPBE against r²SCAN+rVV10": {"on_each_pair's_order": {"agree": 3, "disagree": 0}, "mean_difference": -1.25, "mean_absolute_difference_as_percent_of_the_mean_size": 56.6}}}, {"quantity": "the reaction energy, in eV"}]}